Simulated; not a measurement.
{"formula": "PdN2", "space_group": "Pa-3", "property": "electric field gradients and quadrupole couplings", "method": {"name": "r²SCAN", "program": "dft", "known_error": "In our tests on 74 crystals, 83 quadrupole couplings of various elements lay typically 10% from the measured ones, and within 25% four times in five, though small ones can be far off."}, "notes": ["The gradients are for atoms at rest. Vzz is the tensor's principal value of largest size. A coupling is the size of eQVzz/h, for the isotope's tabulated quadrupole moment Q (Stone, IAEA, INDC(NDS)-0833, 2021)."], "caution": "The crystal's structure or ground state is in some doubt; see the notes after the results.", "values": {"sites": {"Pd": {"Vzz_1e21_V_per_m2": null}, "N": {"Vzz_1e21_V_per_m2": -2.07, "asymmetry": 0.0, "Vzz_axis": "along ⟨111⟩ (towards a neighbouring N)", "isotope": "14N", "quadrupole_coupling_size_MHz": 1.03, "highest_NQR_line_MHz": 0.769}}}, "structure": {"cell": {"a": 5.03}, "sites": [["Pd", "4a", 0, 0, 0], ["N", "8c", 0.4304, 0.4304, 0.4304]], "relaxed_in": "r²SCAN", "starting_structure": "a calculated one from the Materials Cloud three-dimensional crystals database, as copied in the data set Massive Atomic Diversity"}, "ground_state": {"method": "r²SCAN", "program": "dft", "energy_above_hull_meV_per_atom": 433, "magnetic_order": "none"}, "notes_on_the_results": {"notes": ["In 10²¹ V/m², Vzz comes out as −1.98 (asymmetry 0.00) at Pd. That isn't given as a value, since it's what is left of large parts that cancel, on which our codes have disagreed.", "Among the atoms of N, Vzz lies along 4 different directions.", "By Löwdin's projections, N's p orbital along the axis of Vzz holds 1.22 electrons, and the two across it 1.26 each on average. These counts move charge from anions to cations, so they compare only between sites with like neighbours, and to about 0.03 electron. In our tests an imbalance of under 0.2 electron followed the gradient poorly.", "The remaining notes are on the crystal's structure and ground state.", "Another structure of this formula, one from the Materials Project in space group Immm, lies 69 meV per atom below the crystal.", "The ground state's bands, in r²SCAN, touch or overlap only slightly, and that functional can close a real gap."]}, "run_times": {"this_property": ["r²SCAN single point with electric field gradients (12 atoms, 432 k-points): 6 s on 4 vCPUs (AMD EPYC).", "r²SCAN single point (12 atoms, 432 k-points): 7 s on 4 vCPUs (AMD EPYC).", "Together these used 52 vCPU-seconds."]}}